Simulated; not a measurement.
{"formula": "PdSe", "space_group": "P4_2/mbc", "property": "point defect", "of": {"defect": "O on Se's site", "site": ["Se", "8g", 0.4036, 0.9036, 0.25]}, "method": {"name": "r²SCAN supercell at one k-point, searched from several starting structures in PBEsol, corrected for its size, and set against HSE06's band edges", "program": "VASP 6.6.1, with our DFT code for the band edges and the permittivity, and pydefect 0.10.1 for the correction", "known_error": "This sort of defect wasn't checked systematically, but donors' levels deeper than 0.1 eV were 0.4 eV from measured ones on average, and anion vacancies' 0.6 eV; formation energies were 0.5 eV off for Schottky and Frenkel pairs, nearly all in halides, and a like calculation of neutral oxygen vacancies was 0.8 eV off."}, "notes": ["O₂ is taken as no richer than at 1000 K and 1 bar, and all else is at 0 K.", "An electron that might trap itself beside it wasn't sought. Only the nearest neighbours are listed, so longer bonds may be left out."], "caution": "Some of these results are doubtful; see the notes after them.", "values": {"host_band_gap_eV": 0.92, "stable_charges": [0], "transition_levels": [], "formation_energy_with_fermi_level_at_valence_band_top_eV": {"0": 0.85}, "formation_energy_with_fermi_level_in_mid_gap_eV": 0.85, "growth_for_these_energies": {"favours_the_defect": "most", "chemical_potentials_from_elements_at_0_K_eV": {"O": -1.1, "Se": -0.61}, "in_equilibrium_with": ["O₂ gas at 1000 K and 1 bar", "solid Pd₁₇Se₁₅ from the Materials Project"]}}, "structure": {"cell": {"a": 11.688, "c": 7.057}, "sites": [["Pd", "8g", 0.1128, 0.6128, 0.25], ["Pd", "8h", 0.0448, 0.1303, 0], ["Pd", "8h", 0.2314, 0.3578, 0], ["Se", "8g", 0.4036, 0.9036, 0.25], ["Se", "16i", 0.1103, 0.823, 0.2245]], "relaxed_in": "r²SCAN", "starting_structure": "a measured one from the Crystallography Open Database"}, "ground_state": {"method": "r²SCAN", "program": "our DFT code", "energy_above_hull_meV_per_atom": 0, "magnetic_order": "none"}, "notes_on_the_results": {"notes": ["Charges from +2 to −2 were calculated, in a supercell of 96 atoms whose images lie 13.7 Å apart. There, at one mean-value k-point, away from Γ, VASP relaxed 16 defect structures with PBEsol, and then, with r²SCAN, the best at each charge that the defect held. A relaxation stops, often at its first step in the second functional, once it is predicted to gain under 4 meV more in the first or 8 meV in the second, and that gain is counted. One that runs out of steps may have up to 50 meV left. The size correction (after Kumagai and Oba) uses a static permittivity of 20 to 21 by axis, from our DFT code's perturbation theory with r²SCAN. That functional gives this crystal a direct gap of only 0.50 eV, so the permittivity is a rough one, from a coarse k-mesh that avoids the points of high symmetry. Of two sites it is on the one that is lowest at a charge of 0, by 0.39 eV in PBEsol. Its other charges were started only there, and on another site its levels may differ.", "Aligned by the mean electrostatic potential, HSE06's valence-band top lies 0.42 eV below r²SCAN's, and its conduction-band bottom 0.14 eV above r²SCAN's, whose gap is 0.35 eV with the supercell's settings. Unless it is said below, a deep level stays put while those edges move, so its depth changes by that edge's shift.", "The defect is neutral at every Fermi level, with no level in the gap.", "At a charge of 0, it has 4 Pd at 2.16 to 2.25 Å, where Se had 4 Pd at 2.43 to 2.45 Å.", "Another form of this crystal is 1 meV per atom lower, so this one may be unstable to a distortion that this supercell can't hold.", "The remaining notes are on the crystal's structure and ground state.", "In r²SCAN, a gap as narrow as this crystal's is often half the real one, or less."]}, "run_times": {"this_property": ["Our DFT code, r²SCAN single point (48 atoms, 12 k-points): 3.4 min on 4 vCPUs (AMD EPYC 7R43).", "Our DFT code, HSE06 single point with band energies (48 atoms, 4 k-points, bands at 6 k-points): 9.0 min on 32 vCPUs (AMD EPYC).", "Our DFT code, HSE06 single point (48 atoms, 4 k-points): 3.1 min on 32 vCPUs (AMD EPYC).", "Our DFT code, r²SCAN single point with band energies (48 atoms, 36 k-points, bands at 4 k-points): 2.7 min on 4 vCPUs (Intel Xeon Platinum 8259CL).", "Our DFT code, r²SCAN DFPT permittivity and Born charges with their ground state (48 atoms, 8 k-points): 33 min on 16 vCPUs (AMD EPYC).", "Our DFT code, r²SCAN DFPT Γ-point phonons with their ground state (48 atoms, 8 k-points): 13 min on one H100 GPU.", "pydefect, finite-size charge corrections, 12 runs: 2 to 3 s each on 4 vCPUs (AMD EPYC), summing to 31 s.", "Its runs, timed or not, include those on the perfect crystal, and any on an element, but not those behind its hull of competing phases."]}}